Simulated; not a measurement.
{"formula": "Tl3SbCl6", "space_group": "P2_1/c", "property": "electric field gradients and quadrupole couplings", "method": {"name": "r²SCAN+rVV10", "program": "dft", "known_error": "In our tests on 74 crystals, 83 quadrupole couplings of various elements lay typically 10% from the measured ones, and within 25% four times in five, though small ones can be far off."}, "notes": ["The gradients are for atoms at rest. Vzz is the tensor's principal value of largest size. A coupling is the size of eQVzz/h, for the isotope's tabulated quadrupole moment Q (Stone, IAEA, INDC(NDS)-0833, 2021). A site's number counts its element's sites in the structure's order.", "Spin–orbit coupling is left out, which can move the gradients at and beside Tl and Sb. In our tests it moved some heavy elements' by next to nothing, and Bi's in Bi₂Se₃ by over half.", "We haven't compared a gradient at Tl1 and Tl2 with measurement, so the known error doesn't cover it.", "The remaining notes are on the crystal's structure and ground state.", "Without spin–orbit coupling, the gap in r²SCAN+rVV10 of a halide of Tl or Pb is typically about 10% too narrow.", "With spin–orbit coupling a gap in r²SCAN+rVV10 is usually too narrow, so it needn't be nearer the real one than the gap without."], "caution": "Some of these results are doubtful; see the notes after them.", "values": {"sites": {"Tl1": {"Vzz_1e21_V_per_m2": 5.58, "asymmetry": 0.62}, "Tl2": {"Vzz_1e21_V_per_m2": -3.85, "asymmetry": 0.95}, "Sb": {"Vzz_1e21_V_per_m2": -1.14, "asymmetry": 0.19, "isotope": "121Sb", "quadrupole_coupling_size_MHz": 14.9, "highest_NQR_line_MHz": 4.44}, "Cl1": {"Vzz_1e21_V_per_m2": 9.38, "asymmetry": 0.16, "Vzz_axis": "towards a neighbouring Sb", "isotope": "35Cl", "quadrupole_coupling_size_MHz": 18.5, "highest_NQR_line_MHz": 9.3}, "Cl2": {"Vzz_1e21_V_per_m2": 11.2, "asymmetry": 0.13, "Vzz_axis": "towards a neighbouring Sb", "isotope": "35Cl", "quadrupole_coupling_size_MHz": 22.0, "highest_NQR_line_MHz": 11.1}, "Cl3": {"Vzz_1e21_V_per_m2": 8.76, "asymmetry": 0.46, "Vzz_axis": "towards a neighbouring Sb", "isotope": "35Cl", "quadrupole_coupling_size_MHz": 17.3, "highest_NQR_line_MHz": 8.95}}}, "structure": {"cell": {"a": 6.98, "b": 8.286, "c": 12.166, "beta": 120.19}, "sites": [["Tl", "2a", 0, 0, 0], ["Tl", "4e", 0.1978, 0.0919, 0.7486], ["Sb", "2d", 0.5, 0, 0.5], ["Cl", "4e", 0.1345, 0.1567, 0.455], ["Cl", "4e", 0.2869, 0.7196, 0.4276], ["Cl", "4e", 0.41, 0.0617, 0.2646]], "relaxed_in": "r²SCAN+rVV10", "starting_structure": "a calculated one from the Open Quantum Materials Database"}, "ground_state": {"method": "r²SCAN+rVV10", "program": "dft", "energy_above_hull_meV_per_atom": 27, "magnetic_order": "none"}, "notes_on_the_results": {"notes": ["By Löwdin's projections, Cl1's p orbital along the axis of Vzz holds 1.69 electrons, and the two across it 1.86 each on average; Cl2's p orbital along the axis of Vzz holds 1.67 electrons, and the two across it 1.89 each on average; Cl3's p orbital along the axis of Vzz holds 1.69 electrons, and the two across it 1.86 each on average. These counts move charge from anions to cations, so they compare only between sites with like neighbours, and to about 0.03 electron. In our tests such counts followed large changes of a gradient, but not always those of about 10%.", "Where the asymmetry is near 1, Vzz's sign and axis say little.", "The remaining notes are on the crystal's structure and ground state.", "Another structure of this formula, one built by analogy with a form of Tl₃BiCl₆, in space group P4_2/m, lies 23 meV per atom below the crystal."]}, "run_times": {"this_property": ["r²SCAN+rVV10 single point with electric field gradients (20 atoms, 72 k-points): 22 s on 16 vCPUs (Intel Xeon).", "r²SCAN+rVV10 single point (20 atoms, 72 k-points): 24 s on 16 vCPUs (Intel Xeon).", "Together these used 12 vCPU-minutes."]}}